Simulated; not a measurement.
{"formula": "Ni5Nb(PO4)6", "space_group": "R3", "property": "effective masses", "method": {"name": "r²SCAN+U without spin–orbit coupling or phonons, as the bare bands' conductivity masses, averaged over each edge's carriers at 300 K", "program": "The DFT code and BoltzTraP2 26.3.1"}, "notes": ["A carrier's mass is the harmonic mean over directions.", "The distance to the next band is the least at one k-point, among the states within 0.1 eV of the edge.", "The moments are held in their order, which a real crystal may have lost at 300 K. Another order, even of nearly the same energy, can halve or double a heavy mass.", "Values are capped at 50 mₑ. A heavier mass is only rough, and the interpolation's noise can make it far too light.", "These masses can depend strongly on the U, and with the same U two codes differed by a quarter in one of our tests. Real carriers in such a crystal may hop as small polarons, which are left out.", "The remaining notes are on the crystal's structure and ground state.", "In our tests on oxides of divalent Mn or Ni, the gap in r²SCAN with a U was mostly too narrow, by up to 1.8 eV.", "r²SCAN+U can choose the wrong magnetic order, or give one to a crystal that really has none."], "caution": "Some of these results are doubtful; see the notes after them.", "structure": {"cell": {"a": 8.572, "c": 20.43}, "sites": [["Ni", "3a", 0, 0, 0], ["Ni", "3a", 0, 0, 0.1373], ["Ni", "3a", 0, 0, 0.3596], ["Ni", "3a", 0, 0, 0.4988], ["Ni", "3a", 0, 0, 0.6387], ["Nb", "3a", 0, 0, 0.8544], ["P", "9b", 0.0065, 0.7068, 0.2464], ["P", "9b", 0.0334, 0.3636, 0.4116], ["O", "9b", -0.0013, 0.8256, 0.5705], ["O", "9b", 0.0093, 0.1938, 0.8058], ["O", "9b", 0.0208, 0.837, 0.9228], ["O", "9b", 0.0215, 0.8143, 0.3081], ["O", "9b", 0.1453, 0.679, 0.8541], ["O", "9b", 0.1584, 0.4454, 0.3529], ["O", "9b", 0.1587, 0.4886, 0.0939], ["O", "9b", 0.1762, 0.4725, 0.7342]], "relaxed_in": "r²SCAN+U (U = 2.4 eV on Ni)", "starting_structure": "a calculated one from the Alexandria database"}, "values": {"electron_mass_mₑ": 12, "electron_masses_by_direction_mₑ": {"in the ab plane": 8.2, "along c": "over 50"}, "electron_density_of_states_mass_mₑ": 6.4, "effective_density_of_conduction_states_at_300_K_per_cm3": 4e+20, "distance_to_the_next_conduction_band_of_its_spin_eV": 0.08, "hole_mass_mₑ": 45, "hole_masses_by_direction_mₑ": {"in the ab plane": 31, "along c": "over 50"}, "hole_density_of_states_mass_mₑ": 18, "effective_density_of_valence_states_at_300_K_per_cm3": 2e+21, "distance_to_the_next_valence_band_of_its_spin_eV": 0.0}, "ground_state": {"method": "r²SCAN+U", "program": "dft", "energy_above_hull_meV_per_atom": 116, "magnetic_order": "antiferromagnetic"}, "notes_on_the_results": {"notes": ["Electrons: 8.20 mₑ in the ab plane and 13000 along c, with a harmonic mean of 12.3. Their density-of-states mass, with all bands and valleys, is 6.36 mₑ. At the edge's own wavevector, the next band of its spin lies 0.22 eV higher. Among the states within 0.1 eV of the edge, that vertical distance falls to about 0.08 eV.", "Holes: 30.7 mₑ in the ab plane and 690 along c, with a harmonic mean of 45.1. Their density-of-states mass, with all bands and valleys, is 18.5 mₑ. At the edge's own wavevector, the next band of its spin lies 0.04 eV lower. Among the states within 0.1 eV of the edge, that vertical distance falls to zero.", "The gap of these bands, 0.42 eV, is well under HSE06's, 1.05, but HSE06 can overstate the gaps of such compounds, so either may be the nearer.", "The real crystal may be a metal, without these band edges.", "The magnetic cell is twice as large as the crystal's primitive cell. That folds the bands, so the next band can be the same one, brought from another wavevector."], "on_the_method": {"known_error": "We have no test on magnets or on bands as narrow as its electrons' and holes', whose masses depend strongly on the functional and the U, and whose real carriers often hop as small polarons."}}, "run_times": {"this_property": ["r²SCAN+U single point with band energies, 7 runs (72 atoms, 49 k-points, spin-polarised): from 51 s (bands at 1 k-point) to 8.6 min (bands at 160 k-points) on 16 vCPUs (AMD EPYC), summing to 38 min.", "BoltzTraP2, band interpolation and Boltzmann transport (72 atoms, 36 bands, 60 irreducible k-points): 6 s on 4 vCPUs (AMD EPYC).", "Together these used 10 vCPU-hours."]}}